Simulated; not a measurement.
{"formula": "Ti3GaB4", "space_group": "Pmmm", "property": "plasma frequency and Fermi velocity", "method": {"name": "r²SCAN", "program": "The DFT code and BoltzTraP2 26.3.1", "known_error": "In our tests on 28 metals, its plasma frequencies missed the measured ones by 13% in the median and were mostly too high, most of all in the magnets Fe and FeSn, at 1.7 and 2.6 times the measured."}, "notes": ["BoltzTraP2 interpolated the bands from 1040 irreducible k-points. The sums over the Fermi surface are at 300 K, without spin–orbit coupling. The plasma frequency is Drude's, unscreened. All electrons are taken to have one mean free path λ, which isn't calculated. Correlations that make electrons heavier are left out."], "structure": {"cell": {"a": 3.029, "b": 3.3, "c": 8.134}, "sites": [["Ti", "1a", 0, 0, 0], ["Ti", "2s", 0.5, 0, 0.3084], ["Ga", "1g", 0, 0.5, 0.5], ["B", "2r", 0, 0.5, 0.2154], ["B", "2t", 0.5, 0.5, 0.1094]], "relaxed_in": "r²SCAN", "starting_structure": "a calculated one from the Open Quantum Materials Database"}, "values": {"plasma_frequency_eV": 3.02, "rms_fermi_velocity_1e5_m_per_s": 3.58, "resistivity_times_mean_free_path_1e-16_ohm_m2": 20.2, "lowest_plasma_frequency_eV": 2.5, "highest_plasma_frequency_eV": 3.47, "resistivity_times_mean_free_path_along_best_axis_1e-16_ohm_m2": 15.5, "resistivity_times_mean_free_path_along_worst_axis_1e-16_ohm_m2": 28.5}, "ground_state": {"method": "r²SCAN", "program": "dft", "energy_above_hull_meV_per_atom": 67, "magnetic_order": "none"}, "notes_on_the_results": {"notes": ["The plasma frequency is 3.47 eV along b, 3.03 along a and 2.50 along c, with a root mean square of 3.02. On their own k-mesh, these sums have 0.28 states per eV and atom at the Fermi level.", "The resistivity times λ is 15.5 × 10⁻¹⁶ Ω m² along b, 20.4 along a and 28.5 along c, with a harmonic mean of 20.2."]}, "run_times": {"this_property": ["r²SCAN single point with band energies (8 atoms, 528 k-points, bands at 168 k-points): 11 s on 4 vCPUs (AMD EPYC).", "r²SCAN single point with band energies, 4 runs (8 atoms, 528 k-points): from 6 s (bands at 420 k-points) to 9 s (bands at 1,040 k-points) on 16 vCPUs (AMD EPYC), summing to 30 s.", "BoltzTraP2, band interpolation and Boltzmann transport, 3 runs (8 atoms, 4 bands): from 4 s (168 irreducible k-points) to 7 s (1,040 irreducible k-points) on 4 vCPUs (AMD EPYC), summing to 15 s.", "Together these used 9.7 vCPU-minutes."]}}